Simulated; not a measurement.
{"step": "AlH3(N(CH3)3)* → AlH3* + N(CH3)3*", "covered_by": "Al*, 12 in the cell, or 11.9 a nm²", "face": "Rh(111)", "about": "Part of a network of reactions for the thermal atomic layer deposition of Rh on itself. The slab was cut from the crystal at rev-vdW-DF2's lattice (a = 3.811 Å), and is 6.6 Å thick, with its lowest 50% of atoms held. In rev-vdW-DF2's tests of this slab with Cl, CO and an adatom, a finer k-mesh than the energies' moved an energy of adsorption by up to 0.01 eV (0.6%), a wider cell (where the site was the same) by 0.04 eV (2.1%), and more held layers by 0.06 eV (3.0%), where the percentages are of those energies' mean size. The clean slab has no moment in rev-vdW-DF2, but r²SCAN+rVV10 has a magnetic state that is 3 meV an atom lower, which isn't used.", "method": "Plane-wave PAW DFT in our DFT code. rev-vdW-DF2 made the structures and vibrations, from starts that learned potentials proposed, and r²SCAN+rVV10, optB88-vdW and RPBE are single points on those structures. optB88-vdW is close kin to rev-vdW-DF2, so their agreement shows little. RPBE has no dispersion, so it binds large fragments too weakly, to the slab and to each other. A star marks what is adsorbed. Energies are electronic, with no zero-point energy unless they say so. PET-MAD ran with D3 dispersion. The slab is Rh64, with its lowest 32 atoms held, in a cell of 1.01 nm² by 27.5 Å, with a dipole correction. Its k-mesh is 2×2 shifted for structures and 3×3 shifted for energies, which are extrapolated from a Gaussian smearing of 0.2 eV. Each energy had a search for lower electronic states. rev-vdW-DF2's also tested for a magnet, and the other methods have spin only where it found one. In a bond or a structure the slab's atoms are marked (s) and the layer's (l), and z is from the slab's highest atom under the layer alone. Atoms count as bonded within 1.22 times the sum of their covalent radii plus 0.1 Å, and hollows of different stacking aren't told apart. Wavenumbers are with the slab held still, so by the reduced mass the stretch of a bond to one of its atoms is too low, by up to about half where that atom is much the lighter. The layer is held still too, so the stretch of a heavy atom's bond to one of its light atoms can be several times too low. The layer serves as the surface. Its atoms stay near their places in the lowest arrangement found in which all touch the slab, and none of the slab's moves by over about 1.8 Å. Each energy is taken against that layer alone. Whatever the equation names is added to the whole layer. Whether such a layer would form, or last at a process's temperature, isn't tested here. Each reactant and product is at its lowest found, in a cell of its own with the whole layer.", "the_layer_alone_in_rev-vdW-DF2": {"copies_by_their_bonds": {"Al to 3 Rh": 12}, "contacts_of_bonding_length_between_copies": {"Al–Al": 27}}, "search": "The learned potential PET-MAD began 36 scans and 80 guesses with the bonds half made, and refined the lowest. DFT tried 3 of its lowest paths, and a lower one may exist. Moves between sites are taken to be faster than the step.", "known_errors": ["Against 15 barriers of small molecules on Ru, Rh, Ir and NiAl, derived from measurements (three are those of functionals that match molecular beams, one of them RPBE), the mean absolute error was 0.41 eV (46% of the mean size) in rev-vdW-DF2, 0.50 (55%) in r²SCAN+rVV10, 0.35 (39%) in optB88-vdW and 0.16 (18%) in RPBE. On average rev-vdW-DF2 put the 7 from the gas 0.56 eV (77%) too low, the 5 splittings on the surface 0.29 eV (31%) too low and the 3 recombinations 0.28 eV (22%) too high. In rev-vdW-DF2, 29 differences between them of over 0.2 eV (0.87 on average) were 58% off, and 86% had the right sign. So rev-vdW-DF2 missed our pass mark (0.2 eV and 25%, with differences under 50% off and 85% right in sign). RPBE met it. Trends between faces are barely tested. No measured case had a halogen, a precursor or a large ligand, or was on Mo or a silicide.", "In all 26 whole reactions that were checked against tabulated enthalpies (of metal halides, carbonyls and RuO₄), all four methods put the way from the gaseous precursor to the film too far uphill, by a mean 1.6 to 1.9 eV a molecule (47% to 57% of the mean size). Their spread doesn't show this error, and how it's shared among the steps is unknown.", "That check is of clean faces. Among spectators only two values were checked, water's binding among O on Ru and CO's barrier to burning among O on Rh (with 0.44 of a layer, against the measured 0.5), and the mean absolute error was 0.18 eV (20% of the mean size) in rev-vdW-DF2, 0.33 (37%) in r²SCAN+rVV10, 0.18 (21%) in optB88-vdW and 0.27 (30%) in RPBE. These are too few for a pass.", "A lower arrangement may exist. A fragment that is no step's reactant has seldom had such a start.", "Of 161 random states and tops on covered faces, a search twice as long from another seed found one lower by over 0.1 eV for 29 (18%), by 1.12 eV at most, and only a higher one for 25. It found one for 1 of the 2 that had none.", "In 14 random cases with no spin in the narrower cells, VASP's r²SCAN+rVV10 gave the saddles' heights over their two ends within 0.008 eV of this program's on average (1.0% of their mean size), and 0.04 eV at worst."], "outcome": "The top is a saddle that was converged on DFT's forces, with a negative curvature along its mode. DFT relaxations from its two sides gave the structures before and after it. Those could stop at 0.05 eV/Å, so either may be a shelf and no true minimum. The saddle's mode hardly changes the reacting Al–N distance, so it's mainly another motion, such as a turn, a slide or an approach to the slab.", "top_above_the_reactants_eV": {"covered": {"rev-vdW-DF2": 0.52, "r²SCAN+rVV10": 0.28, "optB88-vdW": 0.53, "RPBE": 0.61, "range": "0.33 eV, 68% of their mean size (0.25 eV without RPBE)"}, "clean": {"rev-vdW-DF2": 1.49, "r²SCAN+rVV10": 1.61, "optB88-vdW": 1.45, "RPBE": 1.54}}, "top_above_the_free_molecule_eV": {"covered": {"rev-vdW-DF2": -1.2, "r²SCAN+rVV10": -1.83, "optB88-vdW": -1.13, "RPBE": -0.28, "range": "1.55 eV, 140% of their mean size (0.70 eV without RPBE)", "signs": "agree"}, "clean": {"rev-vdW-DF2": -2.53, "r²SCAN+rVV10": -3.04, "optB88-vdW": -2.38, "RPBE": -1.3}}, "rise_of_the_top_from_the_clean_face_eV": {"rev-vdW-DF2": 1.33, "r²SCAN+rVV10": 1.2, "optB88-vdW": 1.25, "RPBE": 1.01, "range": "0.32 eV, 27% of their mean size (0.13 eV without RPBE)", "signs": "agree"}, "rates": {"about": "By transition-state theory, at kT/h over the highest in free energy of the top and the two sides, with no tunnelling, diffusion or count of equivalent paths. Where two fragments meet, a constant is per site, and is to be multiplied by both coverages. The adsorbate's atoms vibrate harmonically on a rigid slab, with imaginary modes and those under 50 cm⁻¹ raised to that, which understates the entropy of what is loosely bound. They leave out the layer's own vibrations and the entropy of its arrangements. The products apart have no energy here, so no rise to them is counted.", "°C": [200, 300, 400], "forward": {"rev-vdW-DF2_zero_point_change_to_the_top_eV": 0.02, "rev-vdW-DF2_prefactor_over_the_top_at_300_°C_per_s": "1.4e+12", "log10_rate_constant_per_s": {"rev-vdW-DF2": [6.4, 7.4, 8.1], "r²SCAN+rVV10": [9.0, 9.5, 9.9], "optB88-vdW": [6.3, 7.3, 8.0], "RPBE": [5.4, 6.6, 7.4], "range": [3.6, 2.9, 2.5], "range_without_RPBE": [2.7, 2.2, 1.9]}}, "from_the_gas": {"about": "Of an ideal gas that is trapped at every collision, and then either leaves or takes this step, on 15 sites a nm².", "collisions_per_site_and_s_at_10_Pa": [8600.0, 7800.0, 7200.0], "log10_chance_per_collision": {"rev-vdW-DF2": [0.0, 0.0, 0.0], "r²SCAN+rVV10": [0.0, 0.0, 0.0], "optB88-vdW": [0.0, 0.0, 0.0], "RPBE": [-3.4, -3.7, -4.0], "range": [3.4, 3.7, 4.0], "range_without_RPBE": [0.0, 0.0, 0.0]}}}, "in_rev-vdW-DF2": {"apart": {"AlH3(N(CH3)3)*": "Al to 4 Al and 1 Rh; H to 1 Al (×3)"}, "along_the_path": {"before": {"eV_against_the_top_on_the_structures_mesh": -0.19, "parting_Al1–N6_Å": 2.2, "bonded": "Al to 4 Al and 1 Rh; H to 1 Al (×3)"}, "top": {"eV_against_the_top_on_the_structures_mesh": 0.0, "parting_Al1–N6_Å": 2.3, "bonded": "Al to 4 Al and 1 Rh; H to 1 Al (×3)"}, "after": {"eV_against_the_top_on_the_structures_mesh": -0.42, "parting_Al1–N6_Å": 3.81, "bonded": "Al to 4 Al and 3 Rh; N to 1 Al; H to 1 Al (×3)"}}, "at_the_top": {"bonds_to_the_slab_Å": {"Al1–Rh(s)": [2.59], "Al1–Al(l)": [2.73, 2.76, 2.77, 2.94], "H15–Al(l)": [1.68], "H16–Al(l)": [1.71], "H17–Al(l)": [1.7]}, "own_bonds_Å": {"Al1–N6": 2.3, "C2–N6": 1.48, "N6–C7": 1.48, "N6–C11": 1.48, "Al1–H15": 1.79, "Al1–H16": 1.87, "Al1–H17": 1.76}, "bader_charge_e": -0.65, "bader_charges_e": {"Al1": 1.9, "C2": 0.28, "N6": -1.06, "C7": 0.29, "C11": 0.29}, "work_function_eV": {"the_layer_alone": 4.6, "with_it": 3.33}, "wavenumbers_cm-1": "54 69 72 121 159 199 210 234 255 287 312 315 417 423 467 486 588 668 799 844 982 985 1011 1029 1076 1079 1107 1196 1225 1227 1383 1387 1396 1423 1424 1429 1431 1448 1452 1459 1492 1584 2909 2911 2917 2985 2988 3000 3026 3034 3041", "structure_Å": "Al1 0.00 0.00 2.66; C2 0.94 -1.84 5.05; H3 0.97 -2.13 6.12; H4 0.58 -2.70 4.46; H5 1.95 -1.59 4.72; N6 0.04 -0.68 4.86; C7 -1.31 -1.06 5.34; H8 -1.26 -1.37 6.40; H9 -1.99 -0.20 5.26; H10 -1.70 -1.88 4.73; C11 0.54 0.45 5.66; H12 -0.14 1.30 5.57; H13 0.63 0.16 6.72; H14 1.54 0.75 5.29; H15 1.71 -0.14 3.18; H16 0.08 1.75 3.33; H17 -1.69 0.16 3.13; Rh(s) 0.03 0.83 0.20; Al(l) -0.78 -2.72 1.84; Al(l) 2.56 -0.59 1.81; Al(l) -2.54 -0.56 1.84; Al(l) 0.04 2.65 1.89"}}, "notes": ["Past the top further bonds part, to give AlH2* + N(CH3)3* + H*, so the path doesn't end at the equation's products."], "doubts": ["Some of these results are doubtful; see the notes after them."], "notes_on_the_results": {"doubts": ["On PET-MAD 73 of 112 starts of AlH3(N(CH3)3)* on the clean face broke up, so it may split as it lands. Its state is only the lowest that stayed whole.", "On a rigid slab the saddle has no imaginary mode, so its lowest one is left out of the rates.", "The top moves an atom of the slab or the layer by 1.33 Å, so it doesn't simply lie on the face as that was cut."]}, "run_times": ["a search for a fragment's layers with the learned potential PET-MAD (84 atoms): 578 s on 16 vCPUs (AMD EPYC).", "anneals by molecular dynamics, and relaxations with a learned potential, and not DFT (76 atoms): 73 s on one shared H100.", "relaxations with a learned potential, and not DFT (76 atoms): 1 s on one shared H100.", "rev-vdW-DF2 relaxation of a slab in our DFT code, 5 runs (76 atoms): 26 to 189 s each on 16 vCPUs (AMD EPYC, Intel Xeon).", "rev-vdW-DF2 single point on a slab in our DFT code, with a search for lower electronic states, 4 runs (76 to 93 atoms): 50 to 583 s each on 16 vCPUs (AMD EPYC, Intel Xeon).", "a search for a fragment's poses with the learned potential PET-MAD (93 atoms): 1,274 s on 16 vCPUs (Intel Xeon).", "a search for a step's saddles with the learned potential PET-MAD (93 atoms): 7,100 s on 16 vCPUs (Intel Xeon).", "rev-vdW-DF2 search for a saddle and its ends in our DFT code, with the learned potential PET-MAD choosing the steps (93 atoms): 2,855 s on 16 vCPUs (AMD EPYC).", "r²SCAN+rVV10 single point on a slab in our DFT code, with a search for lower electronic states, 2 runs (76 to 93 atoms): 326 to 411 s each on 16 vCPUs (Intel Xeon).", "optB88-vdW single point on a slab in our DFT code, with a search for lower electronic states, 2 runs (76 to 93 atoms): 51 to 108 s each on 16 vCPUs (AMD EPYC, Intel Xeon).", "RPBE single point on a slab in our DFT code, with a search for lower electronic states, 2 runs (76 to 93 atoms): 41 to 92 s each on 16 vCPUs (AMD EPYC, Intel Xeon).", "rev-vdW-DF2 force constants of an adsorbate by finite differences in our DFT code, 3 runs (93 atoms): 603 to 1,932 s each on 16 vCPUs (AMD EPYC, Intel Xeon)."]}